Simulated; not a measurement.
{"formula": "Cs3CeU2Te6", "space_group": "C2/m", "property": "magnetic ordering temperature, exchange couplings and magnons", "method": {"name": "r²SCAN linear response, with a classical Monte Carlo", "program": "The DFT code and UppASD 6.0.2", "known_error": "Our tests had too few crystals with such spins to give its error."}, "notes": ["These values belong to the calculated collinear order, which may well not be the real one, and another order would have others.", "Because of the f moments of Ce and U, none of the figures below is given as a value.", "The spins are turned slightly, with all the electrons free to relax, and the energy is mapped on E = −Σ J e·e over pairs of unit vectors, so a positive J favours parallel spins.", "The response is on a k-mesh of 63 points, with 132 empty bands and a smearing of 0.05 eV.", "The Curie–Weiss temperature is much rougher than an ordering temperature, and can have the wrong sign where couplings compete.", "The remaining notes are on the crystal's structure and ground state.", "r²SCAN leaves the 4f electron of trivalent Ce at the Fermi level, which can make an insulator a metal. A partly filled 4f shell has several states in r²SCAN, and a calculation can end in one that is up to 0.1 eV per atom above the lowest.", "A partly filled 5f shell has several states in r²SCAN, and a calculation can end in one that is up to 0.1 eV per atom above the lowest, with another gap and another ranking of the magnetic orders.", "The ground state's moments on uranium are the spins alone, without the orbital moments that spin–orbit coupling brings. The real moments on uranium, and their order, may be quite different, or they may vanish.", "The ground state's two gaps alone don't show whether spin–orbit coupling has inverted the bands.", "Beside the open 4f shell of trivalent Ce, Eu or Yb, the gap in r²SCAN+rVV10 usually opens at the 4f levels, and was 4 to 8 times too narrow in our tests on five oxides.", "With spin–orbit coupling a gap in r²SCAN+rVV10 is usually too narrow, unless the bands are inverted, so it needn't be nearer the real one than the gap without.", "r²SCAN+rVV10 can choose the wrong magnetic order, or give one to a crystal that really has none."], "caution": "Some of these results are doubtful; see the notes after them.", "values": {"curie_temperature_K": null}, "structure": {"cell": {"a": 8.069, "b": 13.975, "c": 9.264, "beta": 106.87}, "sites": [["Cs", "2a", 0, 0, 0], ["Cs", "4g", 0, 0.3343, 0], ["Ce", "2d", 0, 0.5, 0.5], ["U", "4h", 0, 0.1668, 0.5], ["Te", "4i", 0.2299, 0, 0.6963], ["Te", "8j", 0.2334, 0.3323, 0.6968]], "relaxed_in": "r²SCAN+rVV10", "starting_structure": "a calculated one from the Alexandria database"}, "ground_state": {"method": "r²SCAN+rVV10", "program": "dft", "energy_above_hull_meV_per_atom": 0, "magnetic_order": "ferromagnetic", "kind_of_order_is_decided_in_this_method": false}, "notes_on_the_results": {"notes": ["In this calculation it is an insulator, with a gap of 0.47 eV. That is judged on a k-mesh, between whose points so narrow a gap may close. Its spins are Ce 1.05 and U 2.97 μB, with what they induce around them. Spin–orbit coupling is left out, and the functional describes the f moments of Ce and U badly, so what follows may be far from the truth.", "The chief couplings in meV, each with the first atom's number of such neighbours: Ce–U +1.22 (6 at 4.66 Å); U–U +1.86 (3 at 4.66 Å), +0.04 (6 at 8.07 Å).", "All of one atom's couplings add up to: Ce +7.59, U +9.78 meV. The model fades them out between 7 and 14 Å, and each sum is of the faded ones, though the chief couplings are given whole.", "In the model this order is stable against every small turn, so no spiral, canting or other order lies lower.", "In a classical Monte Carlo (UppASD) it orders at 20 K, against 35 K in mean field. In one direction its order has next to no stiffness, since its layers or chains are hardly coupled or since couplings cancel, and a lone layer or chain of such spins never quite orders. So the Monte Carlo's figure is only an estimate: the temperature at which the order spreads across the finite sample that was simulated, or across one of its layers. Whether and where the real crystal orders would depend on its anisotropy and on quantum fluctuations, which are left out. The Curie–Weiss temperature is +32 K for these classical spins.", "Magnons, by UppASD's linear spin-wave theory without anisotropy: their band is 17 meV wide, and the stiffness D of ħω = Dq² is 15 meV Å², the geometric mean of three principal values that run from 1.5 to 47. That is an exchange stiffness A of 0.08 pJ/m.", "In our tests this response put near neighbours' couplings up to about 4 meV too far in favour of the order that it started from. With couplings as weak as these, that can decide whether the order is stable, and raise its temperature and its magnons' energies and speeds.", "With the same couplings, quantum spins that all had one S would have mean-field and Curie–Weiss temperatures (S + 1)/S times as large as these classical ones. But the model's moments differ in size, and if the real spins do too, no such factor holds.", "The remaining notes are on the crystal's structure and ground state.", "The magnetic order is undecided, since the lowest states are too close to rank with confidence.", "The gap depends on the order: in r²SCAN+rVV10 and on the same k-points, another state, with opposed spins and no net moment, has a gap that is 0.06 eV wider.", "The magnetic order is in doubt, since the runs that ranked the orders may have filled the orbitals differently."]}, "run_times": {"this_property": ["r²SCAN single point (12 atoms, 32 k-points, spin-polarised, light settings): 5.4 min on 4 vCPUs (Intel Xeon).", "r²SCAN single point with exchange couplings (12 atoms, 63 k-points, spin-polarised): 4.2 min on 32 vCPUs (AMD EPYC).", "UppASD, classical Heisenberg Monte Carlo temperature scan with the model's ground state and spin waves (3 spins and 117 couplings per cell, supercells of some thousands of spins): 33 s on 16 vCPUs (Intel Xeon).", "Together these used 2.7 vCPU-hours."]}}